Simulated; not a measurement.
{"formula": "ScHfAu", "space_group": "C2/m", "property": "electric field gradients and quadrupole couplings", "method": {"name": "r²SCAN", "program": "dft", "known_error": "These runs use's own PAW data, which differ from the ground state's."}, "notes": ["The gradients are for atoms at rest. Vzz is the tensor's principal value of largest size. A coupling is the size of eQVzz/h, for the isotope's tabulated quadrupole moment Q (Stone, IAEA, INDC(NDS)-0833, 2021).", "Spin–orbit coupling is left out, which can move the gradients at and beside Hf and Au. In our tests it moved some heavy elements' by next to nothing, and Bi's in Bi₂Se₃ by over half."], "caution": "Some of these results are doubtful; see the notes after them.", "values": {"sites": {"Sc": {"Vzz_1e21_V_per_m2": -1.33, "asymmetry": 0.66, "isotope": "45Sc", "quadrupole_coupling_size_MHz": 7.09, "highest_NQR_line_MHz": 1.45}, "Hf": {"Vzz_1e21_V_per_m2": 15.3, "asymmetry": 0.98, "isotope": "177Hf", "quadrupole_coupling_size_MHz": 1248, "highest_NQR_line_MHz": 240}, "Au": {"Vzz_1e21_V_per_m2": 7.16, "asymmetry": 0.94, "Vzz_axis": "along b", "isotope": "197Au", "quadrupole_coupling_size_MHz": 94.7, "highest_NQR_line_MHz": 53.9}}}, "structure": {"cell": {"a": 15.098, "b": 3.342, "c": 4.912, "beta": 90.51}, "sites": [["Sc", "4i", 0.0837, 0, 0.2262], ["Hf", "4i", 0.2285, 0, 0.7475], ["Au", "4i", 0.4204, 0, 0.2972]], "relaxed_in": "r²SCAN", "starting_structure": "a calculated one from the Alexandria database"}, "ground_state": {"method": "r²SCAN", "program": "dft", "energy_above_hull_meV_per_atom": 100, "magnetic_order": "none"}, "notes_on_the_results": {"notes": ["By Löwdin's projections in the DFT code, Au's d orbitals hold 9.56 electrons, and dxy + dx²−y² − (dxz + dyz)/2 − dz² is −0.01, with z along the axis of Vzz. These counts move charge from anions to cations, so they compare only between sites with like neighbours, and to about 0.03 electron. A positive imbalance makes Vzz more positive, but uneven p orbitals, which aren't counted, often outweigh it.", "The gradient at Au is less sure than the known error says. Those of linear gold(I) were 11 to 38% too small, and those of square-planar gold(III) up to 1.9 mm/s off, most of all where the measured one is near zero.", "At Sc and Hf, a coarser mesh of k-points may change the gradient by up to a quarter, or by 0.04 × 10²¹ V/m² where it is small.", "Where the asymmetry is near 1, Vzz's sign and axis say little."]}, "run_times": {"this_property": ["r²SCAN single point with electric field gradients (6 atoms, 3,240 k-points): 2.3 min on 16 vCPUs (Intel Xeon).", "r²SCAN single point with electric field gradients on a coarser k-mesh as a check (6 atoms, 1,620 k-points): 77 s on 4 vCPUs (Intel Xeon).", "r²SCAN single point (6 atoms, 750 k-points): 80 s on 4 vCPUs (Intel Xeon).", "Together these used 47 vCPU-minutes."]}}